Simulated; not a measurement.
{"formula": "Nb5Te4", "space_group": "I4/m", "property": "dilute substitutional solute", "of": {"solute": "Ta"}, "method": {"name": "r²SCAN supercell, relaxed in a fixed cell and corrected for its strain", "program": "dft", "known_error": "In pure non-magnetic metals, plain r²SCAN missed 22 measured heats of solution by 0.13 eV on average and up to 0.5, 32 changes of volume by 0.6 Å³ and up to 3.8, with transition metals' the worst, and 18 bindings with a vacancy by 0.07 eV and up to 0.2, and all three heats at saturation were 0.3 to 0.7 eV too high; no compound was checked."}, "notes": ["One atom of Ta took the place of one of Nb or Te in a supercell of 54 atoms that repeats every 10.4 Å, and the atoms were relaxed in the fixed cell. Each of three unlike sites was calculated.", "An element's sites are numbered in the order in which the structure lists them.", "The values leave out spin–orbit coupling.", "The remaining notes are on the crystal's structure and ground state.", "A real form can lie above another if it is made at high pressure or temperature. DFT can also misrank two forms, as r²SCAN puts rutile above anatase, and hcp Co above bcc."], "caution": "Some of these results are doubtful; see the notes after them.", "structure": {"cell": {"a": 10.377, "c": 3.709}, "sites": [["Nb", "2a", 0, 0, 0], ["Nb", "8h", 0.3131, 0.382, 0], ["Te", "8h", 0.0624, 0.2844, 0]], "relaxed_in": "r²SCAN", "starting_structure": "a measured one from the Crystallography Open Database"}, "values": {"replaces": "Nb", "site": ["Nb", "2a", 0, 0, 0], "heat_of_solution_from_its_element_eV": 0.21, "chemical_potential_of_the_replaced_atom_for_that_heat_from_its_element_eV": 0.0, "heat_of_solution_at_saturation_eV": 0.23, "change_of_volume_Å3_per_solute_atom": 0.4}, "ground_state": {"method": "r²SCAN", "program": "dft", "energy_above_hull_meV_per_atom": 17, "magnetic_order": "none"}, "notes_on_the_results": {"notes": ["Its heat of solution on Nb1 is 0.21 eV, counted from bcc Ta (space group Im-3m). That is for the growth of the host that favours the solute most, with a chemical potential, counted from the element at 0 K, of 0.00 eV for Nb, in equilibrium with elemental Nb. The heat would be 0.51 eV on Nb2 and 1.67 eV on Te, in the growth that favours each. At saturation the heat on Nb1 is 0.23 eV, with chemical potentials, counted from the elements at 0 K, of −0.02 eV for Ta and 0.00 eV for Nb, in equilibrium with elemental Nb and solid TaNb₁₅ (structure by analogy). That heat depends on how stable solid TaNb₁₅ really is, for which only a predicted structure was used. The higher the heat at saturation, the less dissolves.", "With the Ta on Nb1, relaxing moves the nearest atoms: 8 Nb by 0.02 Å inwards; 4 Te by 0.02 Å outwards. The Ta stays on the site, and as nearest neighbours has 8 Nb at 2.93 Å and 4 Te at 3.05 Å. By the cell's stress and the host's bulk modulus, each atom of Ta would swell the crystal by 0.4 Å³, or 2% of a mean atom's volume. The Ta has next to no moment.", "On Nb2 the Ta would change the volume by −0.1 Å³, and has 5 Te at 2.80 to 2.84 Å and 4 Nb at 2.92 to 3.21 Å. On Te it would change the volume by −2.8 Å³, and has 6 Nb at 2.63 to 3.26 Å and 1 Te at 3.22 Å.", "No site between the atoms was calculated. Each cell was relaxed again after the Ta had been pushed 0.3 Å off its place, so that no symmetry could hold it. That lowered the cell's energy by 0.04 eV for the lone Ta on Te, and the results above are for that form. A lower form may still have been missed. Zero-point motion and the entropy of vibrations are left out.", "The remaining notes are on the crystal's structure and ground state.", "The crystal lies 17 meV per atom above another structure of this formula, one from the Materials Project in space group I4/m too, with much the same sites but 8% larger in volume."]}, "run_times": {"this_property": ["Choice of a supercell: 3 s on 16 vCPUs (AMD EPYC).", "r²SCAN single point (9 atoms, 768 k-points): 9 s on 16 vCPUs (AMD EPYC).", "r²SCAN single point, 10 runs: from 11 s (9 atoms, 768 k-points) to 4.5 min (54 atoms, 128 k-points) on 16 vCPUs (AMD EPYC), summing to 18 min.", "r²SCAN relaxation in a fixed cell, 10 runs (54 atoms, 3×3×3 k-mesh): from 24 s (4 steps) to 2.9 min (9 steps) on 16 vCPUs (AMD EPYC), summing to 16 min.", "Together these used 9.0 vCPU-hours.", "Its runs, timed or not, include those on the perfect crystal, but not any shared ones behind its elements' energies and its competing phases."]}}